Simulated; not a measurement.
{"formula": "Ba8ZrTi7O24", "space_group": "I4mm", "property": "barrier to an ion's migration", "of": {"ion": "Ba", "charge": 2, "mechanism": "vacancy", "path": "the easiest"}, "method": {"name": "r²SCAN in a supercell, on paths from nudged elastic bands in the learned potential PET-MAD", "program": "The DFT code, with UPET 0.3.1 and ASE 3.30 for the paths", "known_error": "For doubly charged ions in crystals without moments we have compared only four barriers with measurements, which plain r²SCAN missed by 0.1 to 0.3 eV, three of them too low; the highest of those barriers is about 2.7 eV."}, "notes": ["The barrier is the least energy, above the lowest form of one isolated vacancy, at which the hops that were found join into an endless path. The energy to make the vacancy, its binding to other defects, and zero-point motion are left out.", "The supercell has 80 atoms and repeats every 10.0 Å, with the crystal's lattice held. The vacancy is made by removing Ba²⁺, against a uniform background charge, so no polaron goes with it.", "The potential's own values and the size corrections come from structures that the learned potential PET-MAD relaxed and DFT didn't. The potential was trained on r²SCAN, and has no notion of charge.", "Each energy has its own size correction, for the strain between the defect and its periodic copies, which the potential finds in a cell of 320 atoms. By a sum over point charges, the charge's interaction with its copies makes the barrier too high by about 0.6 eV divided by the static permittivity, which wasn't calculated.", "An element's sites are numbered in the order in which the structure lists them.", "Fixed settings of the search for hops, unless a run says otherwise: BFGS relaxes the defect's forms to 0.015 eV/Å or for 150 steps, whichever comes first. A band starts with 5 to 9 images between its ends, and has springs of 1 eV/Å² and the improved tangent. FIRE moves it to 0.3 eV/Å or for 25 steps, and then, with its top image climbing and looser limits for the others, to 0.04 eV/Å or for 80 steps. A band that passes a resting place is split there. A top image that hasn't settled is then moved on its own, by BFGS. A hop is given up if its ends relax to other places, if over 0.12 eV/Å is left on its top image, or if an atom jumps over 2.2 Å between images. In a larger cell BFGS relaxes each form and saddle to 0.01 eV/Å or for 110 steps, with a saddle kept from moving along its band. Any band still running 120 minutes into the search is stopped, and so is any relaxation at 180 minutes.", "Fixed settings of DFT's correction of a hop: it takes up to 10 quasi-Newton steps, which start from the potential's force constants and move no atom over 0.2 Å. They end once the next is predicted to change the energy by under 0.02 eV, or 0.06 after the last that is allowed, and that change is added. A saddle whose first forces reach 0.15 eV/Å (rms) is also tested by a step off it, if any step is left.", "The remaining notes are on the crystal's structure and ground state.", "The gap in r²SCAN is typically 20 to 30% too narrow, by our tests."], "caution": "Some of these results are doubtful; see the notes after them.", "structure": {"cell": {"a": 8.01, "c": 16.438}, "sites": [["Ba", "8c", 0.2455, 0.2455, 0], ["Ba", "8c", 0.2481, 0.2481, 0.2528], ["Zr", "2a", 0, 0, 0.6266], ["Ti", "2a", 0, 0, 0.1312], ["Ti", "2a", 0, 0, 0.3795], ["Ti", "2a", 0, 0, 0.8773], ["Ti", "4b", 0, 0.5, 0.1321], ["Ti", "4b", 0, 0.5, 0.381], ["O", "2a", 0, 0, 0.2433], ["O", "2a", 0, 0, 0.4918], ["O", "2a", 0, 0, 0.7503], ["O", "2a", 0, 0, 0.9914], ["O", "4b", 0, 0.5, 0.2431], ["O", "4b", 0, 0.5, 0.4911], ["O", "8d", 0.2487, 0, 0.1222], ["O", "8d", 0.2489, 0, 0.3712], ["O", "8d", 0.2512, 0, 0.8719], ["O", "8d", 0.2592, 0, 0.6199]], "relaxed_in": "r²SCAN", "starting_structure": "an ordered model of a disordered alloy, made by putting other elements into a structure from the Materials Project or the Crystallography Open Database and relaxing it with the learned potential PET-OMat"}, "values": {"barrier_eV": 4.55, "path_crosses_the_crystal": "in the ab plane", "hops_calculated_in_DFT": [{"between": "Ba1 and Ba1", "length_Å": 3.93, "direction": "along a", "saddle_above_the_lowest_form_eV": 3.89}, {"between": "Ba2 and Ba2", "length_Å": 3.97, "direction": "along a", "saddle_above_the_lowest_form_eV": 4.21}, {"between": "Ba2 and Ba2", "length_Å": 4.04, "direction": "along a", "saddle_above_the_lowest_form_eV": 4.55}, {"between": "Ba1 and Ba1", "length_Å": 4.08, "direction": "along a", "saddle_above_the_lowest_form_eV": 4.81}], "energy_above_the_lowest_form_eV": {"Ba2": 0.0, "Ba1": 0.09}, "neighbours_of_the_moving_ion": {"at_the_limiting_saddle": "4 O at 2.34 to 2.55 Å and 3 Ti at 3.03 to 3.19 Å", "nearest_other_atom_there": "Zr at 3.21 Å", "nearest_O_there_had_they_not_moved": "1.74 to 2.40 Å", "nearest_O_when_it_is_on_its_lattice_site": "12 at 2.78 to 2.97 Å"}, "size_correction_in_the_barrier_eV": -0.07, "by_the_learned_potential_alone": {"barrier_eV": 4.6, "energies_along_the_limiting_hop_without_size_correction_eV": [0.0, 0.56, 2.07, 3.78, 4.67, 3.69, 1.92, 0.48, 0.04], "limiting_hop_bows_by_Å": 0.2}}, "ground_state": {"method": "r²SCAN", "program": "dft", "energy_above_hull_meV_per_atom": 5, "magnetic_order": "none"}, "notes_on_the_results": {"notes": ["In PET-MAD the perfect supercell is slightly unstable: relaxed from small random shifts, its atoms end up to 0.10 Å from their sites, and its energy falls by 2.6 meV per atom, or 0.21 eV in all. The hops are those of the distorted supercell, with one of each kind standing for the rest, though sites that should be alike differ by 0.04 eV.", "As the potential relaxes it, without DFT, the vacancy is lowest at Ba2. It is 0.10 eV higher at Ba1.", "On the potential's vacancy and saddle, r²SCAN found forces of 0.10 eV/Å (rms). Relaxing them in r²SCAN moved atoms by up to 0.05 Å. That took 1 step for the vacancy and 1 step for the saddle.", "No barrier is given for all three directions, since the search in the learned potential found no path in all three directions among the hops of up to 6.3 Å that it screened. It dropped 12 of those, for lying over about 5 eV halfway or for sliding to another resting place. Longer hops weren't tried.", "The potential's own barrier is rough, as any over 3 eV is, since a potential learns few cells that are so squeezed.", "In the supercell the potential has 4.67 eV for the saddle that limits its own easiest path, and on the same structures, with no atom moved, a second potential, PET-OMat, has 4.63 eV.", "The search follows a limited number of forms and hops, and can miss a lower path. Of 16 candidate hops, 4 were followed to a saddle."]}, "run_times": {"this_property": ["The learned potential PET-MAD, relaxations and nudged elastic bands for a vacancy's hops (79 atoms, at least 4 paths, minima and saddles relaxed again with 319 atoms): 5.0 min on 16 vCPUs (AMD EPYC).", "The learned potential PET-MAD, finite-difference Hessian to precondition DFT's steps, 6 runs (79 atoms): 65 to 95 s each on 4 vCPUs (AMD EPYC), summing to 8.7 min.", "r²SCAN single point, 12 runs (79 atoms, 1 k-point, charged cell): 18 to 28 s each on 4 vCPUs (AMD EPYC), summing to 4.3 min.", "Together these used 2.2 vCPU-hours."]}}